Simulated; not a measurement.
{"title": "The residual resistivity of NiSi2 (fluorite) with Pt on sites of Ni, 12.1 for each 100 of all its sites, which is 36% of its Ni sites", "composition, at.%": {"Ni": 21.3, "Si": 66.7, "Pt": 12.1}, "the perfect crystal": "NiSi2 (fluorite), Fm-3m (225)", "series": ["The residual resistivity of NiSi2 (fluorite) with Pt on sites of Ni", "The residual resistivity of NiSi2 (fluorite) with defects, about 12 for each 100 of all the crystal's sites", "The residual resistivity of silicides with Pt on sites of the other element, about 12 for each 100 of all the crystal's sites"], "method": "The Kubo–Greenwood formula, summed by our own script on the levels and velocities of plane-wave PAW DFT in VASP 6.6.1, in r²SCAN, PBEsol and LDA, all on structures that PBEsol relaxed at 400 eV on 2×2×2 k-points. Each method has one self-consistent run on each cell, on 8 other inequivalent k-points, at 400 eV, with a Gaussian smearing of 0.1 eV and the PBE PAW datasets Si, Ni and Pt. These cells have no spin, since PBEsol, begun with parallel moments, had kept none over 0.15 μB by the end of its relaxation, though its iterations can lose weak ones. A periodic cell conducts perfectly by itself, so each one's conductivity, as a mean over directions, was summed with an added scattering rate η of 0.1 to 0.5 eV (a Lorentzian's half width), and fitted to 1/(ρ + aη) + cη. The result is the cells' mean ρ, and the extrapolation is our own. The atoms are at rest, so it leaves out phonons, as well as grain boundaries, surfaces, spin–orbit coupling and localisation beyond the cell.", "structures found by": "Three supercells of different shapes each had 69 Ni and 138 Si sites. In each, 25 random Ni atoms were replaced by Pt. Each cell was shaken and relaxed on the learned potential PET-MAD, and PBEsol then relaxed its atoms and its cell. The disorder is frozen in, and wasn't annealed. We didn't calculate whether the crystal would hold so much, or would hold it in this form, so a real film may instead have other defects, clusters or a second phase.", "our tests": "We compared about 680 of our results with about 3 defects for each 100 sites, in PBEsol, with the dilute limit by another method and program, which they needn't match exactly. In hosts with ample carriers, about 530 defects with no spin gave a median of 0.99 times that limit, with four fifths between 0.78 and 1.22 times, and all between 0.3 and 2.5. Another 70 weak scatterers, whose limit is under 5 µΩ·cm, gave 0.8 to 2.3 times, and 34 that were run with spin 0.2 to 1.9. In semimetals and other hosts with few carriers, 46 gave 0.1 to 3.3 times. That leaves out the cases that we call unresolved and ten whose guests lay in another place, and no larger amount was compared. The functionals share these errors, so their spread is no bound on them.", "lab check": "This method narrowly passed its lab check on crystals. r²SCAN (or PBEsol, for three with moments) was off by a factor of 1.32 on average, where our limit for passing is 1.35, against the measured residual resistivities of 21 crystals with 2 to 26% of vacancies or solutes. It gave 0.6 to 1.3 times the measured value, but 3.5 times for one nitride whose perfect crystal is unstable. It put in the right order all ten pairs that differ only in amount, and whose measured values differ by over 20%. None had interstitials or exchanged atoms, and none was of NiAl, TiN, Ru, Mo, Rh or Ir.", "results": {"r²SCAN": {"the residual resistivity, in µΩ·cm": 44.3, "the same from each cell alone, µΩ·cm": [43.6, 40.8, 48.6], "the same from η of 0.2 to 0.6 eV, µΩ·cm": 49.6, "the same for the perfect crystal, which should give zero, µΩ·cm": 1.5, "states at the Fermi level, per eV and atom": 0.25, "the perfect crystal's states there": 0.26}, "PBEsol": {"the residual resistivity, in µΩ·cm": 37.4, "the same from each cell alone, µΩ·cm": [37.7, 37.6, 37.1], "the same from η of 0.2 to 0.6 eV, µΩ·cm": 42.9, "the same for the perfect crystal, which should give zero, µΩ·cm": 0.9, "states at the Fermi level, per eV and atom": 0.28, "the perfect crystal's states there": 0.31}, "LDA": {"the residual resistivity, in µΩ·cm": 34.6, "the same from each cell alone, µΩ·cm": [34.5, 35.3, 33.9], "the same from η of 0.2 to 0.6 eV, µΩ·cm": 39.9, "the same for the perfect crystal, which should give zero, µΩ·cm": 0.8, "states at the Fermi level, per eV and atom": 0.28, "the perfect crystal's states there": 0.31}}, "the methods' range, as % of their mean": 25, "the resistivity over the number of defects for each 100 of all the sites, µΩ·cm": {"r²SCAN": 3.7, "PBEsol": 3.1, "LDA": 2.9}, "each element's rough share of the states at the Fermi level within the atoms' spheres, in r²SCAN, %": {"Ni": 47, "Si": 38, "Pt": 15}, "the relaxed cells, in PBEsol": {"density, g/cm³": 6.45, "the perfect crystal's density, g/cm³": 4.87, "swelling over the perfect crystal with as many sites, % by volume (unsure by 0.5 points or more)": 8.0, "the largest principal strain of any cell against the perfect crystal, at equal volumes, % (unsure by up to 2 points)": 0.5, "rms move of the atoms from their sites, Å": 0.11, "shortest and typical distance from an atom of the first element to the nearest of the second, Å": {"Pt–Pt": [3.86, 3.9], "Pt–Ni": [3.8, 3.87], "Pt–Si": [2.43, 2.45], "Ni–Ni": [3.74, 3.81], "Ni–Si": [2.31, 2.33], "Si–Si": [2.49, 2.62]}}, "the first cell": {"vectors, Å": [[5.52, -8.296, 8.268], [-11.092, -8.332, -2.756], [8.302, -8.302, -11.045]], "atoms, Å": [["Si", 1.39, -15.26, -9.68], ["Si", 4.2, -12.37, -6.85], ["Si", 4.09, -12.48, -9.8], ["Si", 7.0, -9.74, -6.84], ["Si", 6.97, -9.78, -9.74], ["Si", -1.31, -15.33, -9.61], ["Si", 1.39, -17.99, -6.95], ["Si", 4.18, -15.32, -4.07], ["Si", 4.13, -15.38, -6.92], ["Si", 6.77, -12.45, -4.11], ["Si", 6.89, -12.3, -6.94], ["Si", -1.32, -17.98, -6.96], ["Si", -1.37, -18.0, -9.7], ["Si", 1.37, -15.3, -6.98], ["Si", 4.11, -18.01, -4.15], ["Si", 6.87, -15.24, -1.39], ["Si", 6.81, -15.29, -4.11], ["Si", 9.67, -12.44, -1.28], ["Si", 9.76, -12.35, -4.24], ["Si", 1.4, -17.99, -4.18], ["Si", 6.8, -17.93, -1.47], ["Si", 4.01, -6.95, -6.92], ["Si", 9.53, -15.24, -1.42], ["Si", 1.32, -20.69, -1.45], ["Si", 1.4, -20.62, -4.15], ["Si", 4.21, -17.94, -1.47], ["Si", -1.25, -12.45, -9.64], ["Si", 1.29, -9.63, -6.85], ["Si", -1.32, -15.32, -6.98], ["Si", 1.38, -12.32, -4.15], ["Si", 1.25, -12.5, -6.89], ["Si", 4.15, -9.67, -4.15], ["Si", 4.11, -9.72, -6.8], ["Si", -4.16, -15.39, -6.92], ["Si", -4.07, -15.33, -9.61], ["Si", -1.27, -12.48, -6.93], ["Si", 1.38, -15.37, -4.16], ["Si", 4.18, -12.42, -1.45], ["Si", 4.21, -12.41, -4.08], ["Si", 6.78, -9.67, -1.37], ["Si", 6.88, -9.63, -4.19], ["Si", -1.32, -15.32, -4.25], ["Si", 1.3, -17.92, -1.43], ["Si", 4.09, -15.38, 1.38], ["Si", 4.17, -15.31, -1.45], ["Si", 6.87, -12.45, 1.23], ["Si", 6.82, -12.52, -1.36], ["Si", -1.28, -17.97, -1.38], ["Si", -1.29, -17.97, -4.17], ["Si", 1.36, -15.37, -1.39], ["Si", 6.94, -15.3, 1.29], ["Si", -6.87, -12.4, -6.78], ["Si", 9.67, -12.44, 1.21], ["Si", -4.24, -9.62, -6.8], ["Si", -4.26, -12.36, -6.84], ["Si", -1.52, -9.76, -4.17], ["Si", -1.35, -9.6, -6.81], ["Si", 1.45, -7.0, -4.16], ["Si", -1.44, -12.34, -4.13], ["Si", 1.5, -9.71, -1.37], ["Si", 1.42, -9.74, -4.19], ["Si", 4.25, -7.01, -1.28], ["Si", 4.12, -7.06, -4.15], ["Si", -4.23, -12.42, -4.08], ["Si", -1.41, -15.2, -1.24], ["Si", 1.36, -12.49, 1.5], ["Si", 1.45, -12.38, -1.47], ["Si", 4.13, -9.72, 1.39], ["Si", 4.15, -9.68, -1.41], ["Si", -4.23, -15.16, -1.3], ["Si", -4.3, -15.22, -4.16], ["Si", -1.56, -12.48, -1.39], ["Si", 1.3, -15.27, 1.45], ["Si", 4.0, -12.49, 4.16], ["Si", 4.11, -12.35, 1.36], ["Si", 6.92, -9.56, 4.13], ["Si", 6.77, -9.69, 1.33], ["Si", -1.41, -15.2, 1.39], ["Si", 1.41, -4.19, -4.12], ["Si", -6.95, -9.67, -4.12], ["Si", -1.36, -17.95, 1.44], ["Si", -4.22, -6.95, -4.1], ["Si", -4.19, -9.69, -4.1], ["Si", -1.5, -6.86, -1.34], ["Si", -1.56, -6.92, -4.12], ["Si", 1.4, -4.14, -1.23], ["Si", -4.18, -12.47, -1.36], ["Si", -1.58, -9.68, 1.34], ["Si", -1.59, -9.71, -1.37], ["Si", 1.36, -6.94, 1.26], ["Si", 1.36, -6.95, -1.25], ["Si", -6.84, -12.37, -1.44], ["Si", -6.87, -12.38, -4.03], ["Si", -4.2, -9.68, -1.41], ["Si", -1.49, -12.53, 1.47], ["Si", 1.35, -9.85, 4.14], ["Si", 1.49, -9.73, 1.37], ["Si", 4.19, -6.98, 4.05], ["Si", 4.22, -6.96, 1.3], ["Si", -4.12, -12.37, 1.32], ["Si", -1.35, -15.31, 4.08], ["Si", -4.2, -4.19, -1.38], ["Si", 1.32, -12.48, 4.14], ["Si", 4.14, -9.72, 7.04], ["Si", 4.14, -9.71, 4.01], ["Si", -4.15, -15.37, 4.13], ["Si", -4.12, -15.31, 1.3], ["Si", -1.37, -12.4, 4.07], ["Si", -9.6, -9.67, -4.1], ["Si", -6.87, -7.02, -1.33], ["Si", -6.91, -9.7, -1.37], ["Si", 4.05, -15.28, -9.73], ["Si", -4.23, -6.94, -1.4], ["Si", -1.33, -4.09, 1.34], ["Si", -1.49, -4.23, -1.35], ["Si", -9.65, -9.72, -1.34], ["Si", -4.18, -9.69, 1.36], ["Si", 6.81, -15.32, -6.83], ["Si", -1.43, -6.95, 1.24], ["Si", 9.7, -12.31, -6.92], ["Si", 1.3, -4.06, 1.3], ["Si", 1.41, -18.0, -9.69], ["Si", 4.13, -20.64, -6.91], ["Si", 6.89, -18.03, -4.16], ["Si", -1.48, -9.78, 4.21], ["Si", 9.58, -15.27, -4.07], ["Si", 1.37, -6.9, 4.12], ["Si", 1.38, -20.63, -6.93], ["Si", -6.91, -12.32, 1.33], ["Si", 4.12, -17.99, -6.92], ["Si", 6.94, -20.72, -4.1], ["Si", 4.11, -9.73, -9.79], ["Si", 9.57, -18.08, -4.11], ["Si", 12.56, -15.3, -1.44], ["Si", 12.55, -15.31, -4.08], ["Si", 4.14, -20.62, -4.19], ["Si", -1.34, -15.39, -12.41], ["Si", 1.31, -12.56, -9.76], ["Ni", 0.03, -16.66, -11.02], ["Ni", 2.73, -13.88, -11.06], ["Ni", 5.5, -11.12, -11.06], ["Ni", 0.02, -19.33, -8.33], ["Ni", 2.76, -16.65, -8.32], ["Ni", 8.32, -11.02, -8.31], ["Ni", 2.74, -19.31, -5.56], ["Ni", 5.49, -16.69, -5.49], ["Ni", 5.53, -19.36, -2.8], ["Ni", 8.21, -16.63, -2.79], ["Ni", -2.73, -16.68, -8.28], ["Ni", 0.02, -13.91, -8.3], ["Ni", 0.04, -16.66, -5.59], ["Ni", 5.53, -11.02, -5.49], ["Ni", 0.01, -19.32, -2.8], ["Ni", 2.74, -16.68, -2.78], ["Ni", 5.51, -13.89, -2.74], ["Ni", 5.52, -16.6, -0.03], ["Ni", 8.24, -13.86, -0.05], ["Ni", -0.04, -11.04, -5.5], ["Ni", 2.74, -8.35, -5.53], ["Ni", 2.82, -11.02, -2.8], ["Ni", 5.51, -8.32, -2.78], ["Ni", -0.04, -16.6, 0.05], ["Ni", 5.45, -11.06, -0.04], ["Ni", -5.57, -11.02, -5.44], ["Ni", -2.85, -8.32, -5.46], ["Ni", -5.53, -13.83, -2.73], ["Ni", -2.87, -11.09, -2.75], ["Ni", -2.82, -13.84, 0.04], ["Ni", 2.82, -8.36, 0.02], ["Ni", -2.76, -16.62, 2.73], ["Ni", -0.03, -13.86, 2.78], ["Ni", 2.75, -11.11, 2.77], ["Ni", 5.51, -8.32, 2.71], ["Ni", -8.29, -11.02, -2.73], ["Ni", -5.56, -8.34, -2.76], ["Ni", -2.88, -5.55, -2.74], ["Ni", -5.5, -11.04, -0.03], ["Ni", -2.88, -8.29, -0.04], ["Ni", -0.05, -5.53, -0.01], ["Ni", -2.83, -11.04, 2.76], ["Ni", -0.04, -11.11, 5.53], ["Ni", -11.01, -8.41, -2.73], ["Pt", 5.52, -13.84, -8.33], ["Pt", 8.24, -13.79, -5.52], ["Pt", 11.1, -13.81, -2.75], ["Pt", -2.7, -13.85, -11.03], ["Pt", 2.65, -11.08, -8.31], ["Pt", 5.53, -8.37, -8.31], ["Pt", 2.78, -13.85, -5.49], ["Pt", 8.28, -11.04, -2.74], ["Pt", -5.6, -13.89, -8.3], ["Pt", -2.76, -10.99, -8.26], ["Pt", -2.78, -13.86, -5.57], ["Pt", -2.81, -16.58, -2.74], ["Pt", -0.01, -13.85, -2.79], ["Pt", 2.75, -13.88, -0.03], ["Pt", 5.51, -13.88, 2.72], ["Pt", 8.32, -11.05, 2.71], ["Pt", -0.06, -8.34, -2.73], ["Pt", 2.84, -5.57, -2.64], ["Pt", -0.06, -11.11, 0.01], ["Pt", 5.53, -11.07, 5.55], ["Pt", -5.54, -13.85, 2.73], ["Pt", -0.04, -8.36, 2.73], ["Pt", 2.77, -5.48, 2.66], ["Pt", -2.77, -13.86, 5.5], ["Pt", 2.74, -8.35, 5.55]]}, "run_times": ["relaxations with the learned potential PET-MAD, and not DFT, 4 runs (207 atoms): 50 to 68 s each on 4 vCPUs (AMD EPYC).", "PBEsol test for moments, in VASP, 4 runs (207 atoms): 1,233 to 2,209 s each on 32 vCPUs (AMD EPYC, Intel Xeon).", "PBEsol relaxation, in VASP, 4 runs (207 atoms): 783 to 2,543 s each on 32 vCPUs (AMD EPYC, Intel Xeon).", "r²SCAN single point with optical matrix elements, in VASP, 6 runs (207 atoms): 1,593 to 3,221 s each on 32 vCPUs (AMD EPYC, Intel Xeon).", "PBEsol single point with optical matrix elements, in VASP, 6 runs (207 atoms): 1,306 to 2,840 s each on 32 vCPUs (AMD EPYC, Intel Xeon).", "LDA single point with optical matrix elements, in VASP, 6 runs (207 atoms): 1,118 to 2,445 s each on 32 vCPUs (AMD EPYC, Intel Xeon)."]}